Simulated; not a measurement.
{"formula": "Ti0.5Sn0.5S2", "space_group": "Fd-3m", "property": "random alloy", "of": {"alloy": "Ti1-xSnxS2", "x": 0.5}, "method": {"name": "r²SCAN on a special quasirandom cell of 96 atoms, at 0 K and without the entropy of mixing; the gap is HSE06's without spin–orbit coupling, self-consistent on one k-point, plus what a dense mesh adds in the end members, and with degenerate band edges averaged", "program": "The DFT code, and icet 4.0 for the arrangement", "known_error": "In our tests on 150 semiconductors to which it gave 1 to 4 eV, HSE06 missed the measured gap by 0.3 eV on average, and was up to about 1 eV too narrow in ionic ones."}, "notes": ["The distances are means over each shared site's 6 nearest atoms."], "caution": "Some of these results are doubtful; see the notes after them.", "structure": {"origin_choice": 2, "cell": {"a": 10.173}, "sites": [[{"Ti": 0.5, "Sn": 0.5}, "16c", 0, 0, 0], ["S", "32e", 0.2466, 0.2466, 0.2466]], "relaxed_in": "r²SCAN", "starting_structure": "one between the relaxed TiS2 and SnS2, both begun in the structure of TiS2, which is a calculated one from the Materials Project"}, "values": {"band_gap_eV": 1.27, "band_gap_with_spin_orbit_eV": null, "gap_type": null, "bowing_at_this_x_eV": null, "end_members_gaps_in_this_structure_eV": {"TiS2": 0.25, "SnS2": 2.07}, "mixing_energy_meV_per_atom": 45.3, "interaction_parameter_eV_per_shared_site": 0.543, "formation_energy_eV_per_atom": -0.939, "density_g_per_cm3": 3.72, "volume_Å3_per_atom": 21.93, "volume_above_vegards_law_percent": 1.4, "mean_nearest_neighbour_distances_Å": {"Ti–S": 2.46, "Sn–S": 2.56}}, "ground_state": {"method": "r²SCAN", "program": "dft", "energy_above_hull_meV_per_atom": 55}, "notes_on_the_results": {"notes": ["The gap lies 0.1 eV above the line between the end members', and may be too wide by about as much, since so small a cell lacks the larger clusters that would narrow it.", "The conduction bottom has only 23% of its weight at Γ, unlike an end member's, so the gap counts as neither direct nor indirect. It may be narrower in a larger cell.", "The gap with spin–orbit coupling has no value, since the conduction bottom's levels lie 0.06 eV apart in this cell, and the coupling moves them differently. Taken as it stands, the coupling's change of −0.03 eV would give 1.24 eV.", "The bowing has no value, since a band edge is unlike the end members'. Taken as they stand, the gaps would give −0.18 eV.", "That figure is of the gap at Γ, which is 0.25 eV in TiS2 and 2.20 in SnS2.", "Among measured and predicted phases the hull is of SnS2 (P-3m1) and TiS2 (P-3m1), and lies 10 meV per atom below the end members in this structure, from which the mixing energy is taken.", "The structure is the supercell's average, in TiS2's symmetry, and the atoms lie up to 0.26 Å from its sites. A learned potential took the relaxation's first steps, and DFT finished it.", "The formation energy is relative to grey Sn, ω-Ti (lower in r²SCAN than its usual form) and orthorhombic S₈."]}, "run_times": {"this_property": ["r²SCAN single point, 5 runs (12 atoms): from 4 s (5×5×5 k-mesh, spin-polarised, light settings) to 21 s (7×7×7 k-mesh) on 4 vCPUs, summing to 52 s.", "r²SCAN relaxation (12 atoms, 6×6×6 k-mesh, 4 steps): 20 s on 4 vCPUs (AMD EPYC 7R43).", "r²SCAN single point with band energies, 3 runs (12 atoms, 6×6×6 k-mesh): from 5 s (bands at 8 k-points) to 14 s (bands at 45 k-points) on 4 vCPUs (AMD EPYC), summing to 26 s.", "r²SCAN single point with band energies (12 atoms, 6×6×6 k-mesh, bands at 133 k-points): 6 s on 16 vCPUs (AMD EPYC).", "The learned potential PET-MAD, first guess at the structure, which DFT may not use (12 atoms): 19 s on 4 vCPUs (AMD EPYC).", "r²SCAN single point, 5 runs (12 atoms): from 7 s (3×3×3 k-mesh, spin-polarised) to 8 s (4×4×4 k-mesh) on 4 vCPUs (AMD EPYC), summing to 37 s.", "r²SCAN relaxation, 3 runs (12 atoms, 3×3×3 k-mesh): from 7 s (2 steps) to 9 s (6 steps) on 4 vCPUs (AMD EPYC), summing to 24 s.", "r²SCAN relaxation (96 atoms, 2×2×2 k-mesh, 9 steps): 2.2 min on 16 vCPUs (AMD EPYC).", "r²SCAN single point with band energies, 4 runs (12 atoms): from 6 s (2×2×2 k-mesh, bands at 2 k-points) to 9 s (3×3×3 k-mesh, bands at 21 k-points) on 4 vCPUs (AMD EPYC), summing to 29 s.", "r²SCAN single point with band energies (96 atoms, 1 k-point, bands at 1 k-point): 11 s on 16 vCPUs (AMD EPYC).", "The learned potential PET-MAD, relaxations of the shaken end members, with the choice of their supercell (96 atoms): 57 s on 4 vCPUs (AMD EPYC).", "HSE06 single point with band energies, 4 runs (12 atoms, bands at 2 k-points): from 10 s (3×3×3 k-mesh) to 24 s (2×2×2 k-mesh) on 16 vCPUs (AMD EPYC), summing to 64 s.", "icet and the learned potential PET-MAD, search for a special quasirandom structure, and its relaxation to start DFT from (96 atoms): 41 s on 4 vCPUs (AMD EPYC).", "r²SCAN+SOC single point with band energies, 2 runs (12 atoms, 2×2×2 k-mesh, bands at 2 k-points): 13 to 16 s each on 4 vCPUs (AMD EPYC).", "r²SCAN+SOC single point with band energies (96 atoms, 1 k-point, bands at 1 k-point): 56 s on 16 vCPUs (AMD EPYC).", "HSE06 single point with unfolded bands (96 atoms, 1 k-point, bands at 1 k-point): 17 min on 16 vCPUs (AMD EPYC).", "Together these used 6.1 vCPU-hours.", "Its runs, timed or not, include those on its pure end members."]}}